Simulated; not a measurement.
{"formula": "Mn22NiC6", "space_group": "Fm-3m", "property": "magnetic ground state among collinear orders", "method": {"name": "r²SCAN", "program": "dft", "known_error": "On metals of V to Ni other than oxides and halides in our tests, it told rightly whether a magnet has a net moment or is an antiferromagnet in 82 of 96, made strong magnets' net moments 14% too large on average, and gave moments to 13 of 22 that have no magnetic order. Its competing phases and elements may have used any of our builds. Put on one zero, their energies agreed within 0.13 meV per atom in nine of ten, but about one magnetic run in fifty ended in another state."}, "notes": ["The moments are spins alone, and a site's is that within a sphere whose radius is about 0.4 of its atom's shortest bond.", "A label such as Mn1 counts that element's sites, in the structure's order.", "Plain r²SCAN's moments in the antiferromagnetic metals that we tested were about right where the measured ones are large, but 1 to 2 μB too high where those are about 2 μB or less. Plain r²SCAN also gives moments, small or large, to many metals that have no magnetic order.", "r²SCAN's large moments on Mn made several metals' volumes over 5% too large in our tests."], "caution": "Some of these results are doubtful; see the notes after them.", "structure": {"cell": {"a": 10.694}, "sites": [["Mn", "8c", 0.25, 0.25, 0.25], ["Mn", "32f", 0.383, 0.383, 0.383], ["Mn", "48h", 0, 0.1682, 0.1682], ["Ni", "4a", 0, 0, 0], ["C", "24e", 0.2829, 0, 0]], "relaxed_in": "r²SCAN", "starting_structure": "a calculated one from the Alexandria database"}, "values": {"magnetic_order": "antiferromagnetic", "kind_of_order_is_decided_in_this_method": true, "net_moment_μB_per_formula_unit": 0.0, "site_moments_μB": {"Mn1": [3.49, -3.49], "Mn2": {"from": -2.75, "to": 2.75}, "Mn3": {"from": -2.88, "to": 2.88}, "C": [0.06, -0.06, 0.0]}, "list_of_orders": [{"order": "the ground state's order (spins opposed in all of the Mn1–Mn2 pairs at 2.46 Å, all of the Mn3–Mn3 pairs at 2.48 Å, all of the Mn2–Mn2 pairs at 2.50 Å and half of the Mn2–Mn3 pairs at 2.67 Å)", "energy_meV_per_magnetic_atom": -222}, {"order": "spins opposed in all of the Mn1–Mn2 pairs at 2.46 Å, none of the Mn3–Mn3 pairs at 2.48 Å, all of the Mn2–Mn2 pairs at 2.50 Å and half of the Mn2–Mn3 pairs at 2.67 Å", "energy_meV_per_magnetic_atom": -177}, {"order": "spins opposed in none of the Mn1–Mn2 pairs at 2.46 Å, all of the Mn3–Mn3 pairs at 2.48 Å, all of the Mn2–Mn2 pairs at 2.50 Å and half of the Mn2–Mn3 pairs at 2.67 Å", "energy_meV_per_magnetic_atom": -124}, {"order": "parallel spins", "energy_meV_per_magnetic_atom": 0}]}, "ground_state": {"method": "r²SCAN", "program": "dft", "energy_above_hull_meV_per_atom": 76}, "notes_on_the_results": {"notes": ["By their coarse meshes of k-points, the list's energies can be several meV off.", "Spins are opposed in all of the Mn1–Mn2 pairs at 2.46 Å and in all of the Mn3–Mn3 pairs at 2.48 Å.", "This is the lowest state found from 93 collinear starts. The list's distances and energies, per Mn, are from rougher runs with fewer k-points, on one structure close to the final one. With the two compared states relaxed and with the full k-points, this state lies 106 meV per Mn below the state that parallel spins led to. Some spins of a parallel start turned over by themselves, so there is no relaxed parallel state to compare with. The list leaves out further states, from −103 up.", "By our own fit to the orders' energies, the couplings compete. So a non-collinear order, which this search leaves out, may be lower.", "In its magnetic order, a distortion strains the crystal by up to 1.0% and shifts atoms by up to 0.08 Å, which is averaged out in the structure that is given."]}}